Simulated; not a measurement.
{"formula": "ScSiTe3", "space_group": "P-31m", "property": "point defect", "of": {"defect": "Sc vacancy"}, "method": {"name": "r²SCAN+rVV10 supercell at one k-point, searched from several starting structures in PBEsol, corrected for its size, and set against HSE06's band edges", "program": "VASP 6.6.1, with our DFT code for the band edges and the permittivity, and pydefect 0.10.1 for the correction", "known_error": "This sort of defect wasn't checked systematically, but donors' levels deeper than 0.1 eV were 0.4 eV from measured ones on average, and anion vacancies' 0.6 eV; formation energies were 0.5 eV off for Schottky and Frenkel pairs, nearly all in halides, and a like calculation of neutral oxygen vacancies was 0.8 eV off."}, "notes": ["Charges from +3 to −3 were calculated, in a supercell of 50 atoms whose images lie 10.0 Å apart. There, at one mean-value k-point, away from Γ, VASP relaxed 22 defect structures with PBEsol, and then, with r²SCAN+rVV10, the best at each charge that the defect held. A relaxation stops, often at its first step in the second functional, once it is predicted to gain under 4 meV more in the first or 8 meV in the second, and that gain is counted. One that runs out of steps may have up to 50 meV left. The size correction (after Kumagai and Oba) uses a static permittivity of 7.0 to 15.7 by axis.", "Two or more of the vacancy's holes can bond the anions around it in many ways, and the search began from few of those. In our tests on cations' vacancies a wider one lowered some states by over 1 eV, and changed the stable charges of 25 of 38, mostly by adding a positive one low in the gap. So at the charges that hold that many holes the energy may be too high, and a stable charge or a level may be missing or wrong.", "The remaining notes are on the crystal's structure and ground state.", "Without spin–orbit coupling, a narrow gap in r²SCAN+rVV10 of a compound of Sb, Te, Hg or Tl can be too wide as well as too narrow.", "With spin–orbit coupling a gap in r²SCAN+rVV10 is usually too narrow, so it needn't be nearer the real one than the gap without."], "caution": "Some of these results are doubtful; see the notes after them.", "structure": {"cell": {"a": 7.023, "c": 7.161}, "sites": [["Sc", "2c", "1/3", "2/3", 0], ["Si", "2e", 0, 0, 0.1596], ["Te", "6k", 0.3433, 0, 0.2591]], "relaxed_in": "r²SCAN+rVV10", "starting_structure": "a guess, made by putting other elements into another crystal's structure, and relaxing or resizing it with learned potentials"}, "values": {"host_band_gap_eV": 1.24, "stable_charges": [1, 0, -1, -2, -3], "further_charges_may_be_stable": true, "transition_levels": [{"charges": "+1/0", "above_valence_band_eV": 0.47, "below_conduction_band_eV": 0.77}, {"charges": "0/-1", "above_valence_band_eV": 0.59, "below_conduction_band_eV": 0.65}, {"charges": "-1/-2", "above_valence_band_eV": 0.86, "below_conduction_band_eV": 0.38}, {"charges": "-2/-3", "above_valence_band_eV": 1.21, "below_conduction_band_eV": 0.03}], "formation_energy_with_fermi_level_at_valence_band_top_eV": {"+2": 1.65, "+1": 1.43, "0": 1.9, "-1": 2.49, "-2": 3.35, "-3": 4.56}, "formation_energy_with_fermi_level_in_mid_gap_eV": 1.87, "growth_for_these_energies": {"favours_the_defect": "most", "chemical_potentials_from_elements_at_0_K_eV": {"Sc": -3.78}, "in_equilibrium_with": ["elemental Te", "solid Si₂Te₃ from our own calculations"]}, "opposite_growth": {"chemical_potentials_from_elements_at_0_K_eV": {"Sc": -3.19}, "in_equilibrium_with": ["elemental Si", "solid Sc₂Te₃ from the Materials Project"], "adds_to_formation_energy_eV": 0.59}, "unpaired_electrons": {"+1": 0, "0": 1, "-1": null, "-2": 1, "-3": 0}, "capture_of_a_carrier": {"charge_before": 0, "captures": "electron", "zero_phonon_line_eV": 0.65, "relaxation_energy_eV": 0.45, "mean_phonon_energy_meV": 16, "huang_rhys_factor": null, "classical_barrier_to_nonradiative_capture_eV": 0.02, "emission_peak_if_radiative_eV": null, "emission_width_at_300_K_eV": null}}, "ground_state": {"method": "r²SCAN+rVV10", "program": "our DFT code", "energy_above_hull_meV_per_atom": 0, "magnetic_order": "none"}, "notes_on_the_results": {"notes": ["Aligned by the mean electrostatic potential, HSE06's valence-band top lies 0.22 eV below r²SCAN+rVV10's, and its conduction-band bottom 0.20 eV above r²SCAN+rVV10's, whose gap is 0.82 eV with the supercell's settings. These values leave out spin–orbit coupling, which narrows the ground state's gap by 0.24 eV. Unless it is said below, a deep level stays put while those edges move, so its depth changes by that edge's shift.", "At a charge of +1, its 6 nearest Te (at first 2.96 Å away) move by up to 0.6 Å outwards and 0.8 Å inwards, and 4 atoms have between them formed 2 Te–Te bonds of 2.84 to 2.89 Å. At a charge of 0, with one unpaired electron and 71% of the atoms' spin on two Te, its 6 nearest Te (at first 2.96 Å away) move by up to 0.4 Å outwards and 0.8 Å inwards, and two Te have formed a bond of 2.85 Å. At a charge of −1, its 6 nearest Te (at first 2.96 Å away) move by up to 0.6 Å outwards and 0.1 Å inwards, and two Te have formed a bond of 2.96 Å. At a charge of −2, with one unpaired electron and 62% of the atoms' spin on two Te, its 6 nearest Te (at first 2.96 Å away) move by up to 0.2 Å outwards. At a charge of −3, its 6 nearest Te (at first 2.96 Å away) move about 0.05 Å outwards.", "At a charge of 0 the defect can capture an electron from the conduction-band bottom, which frees 0.65 eV. The atoms then move, by 13.3 amu^½ Å in mass-weighted distance, and give 0.45 eV to phonons, so the emission peaks at 0.20 eV. Of that relaxation, 0.04 eV is the correction for the cell's size, mostly for the ions' polarisation beyond it. The motion and its forces are only those within the cell. By the forces that set off that motion, the phonons' mean energy is 16 meV, and so the Huang–Rhys factor is 27. That makes the band 0.20 eV wide at half its height in the cold, and 0.36 eV at 300 K. The two states' parabolas cross 0.02 eV up, which is the classical barrier to capture without light. Any error in HSE06's gap passes into these energies. Stiff modes rule the phonons' mean energy, and far softer ones the atoms' motion, so that Huang–Rhys factor can't be trusted. By these energies so much of what the capture frees goes to phonons that it would hardly give light, so its peak and width are only for information. In our tests in GaN, this method's emission peaks were 0.15 to 0.9 eV too low.", "The spin isn't settled, since with two unpaired electrons the charge of −1 lies only about 0.05 eV higher than with none. That near the conduction-band bottom, and at so high a charge, (−2/−3) may not lie in the gap at all, given the error of the correction for the cell's size.", "At a charge of +2, where it isn't stable, the last carriers may be the band's own, which only so small a cell holds near the defect. The size correction reaches 1.6 eV, so the energy at a charge of −3 is less sure. The level (−2/−3) lies inside r²SCAN's own conduction band, and would leave the gap if it moved with that edge to HSE06's. The charge 0 is stable by only 0.06 eV, which is within this method's error, so it may not be stable at all. Each charge's spin was chosen at a k-point that splits degenerate levels, and in PBEsol unless another came close there, so a higher one may be the true one."]}, "run_times": {"this_property": ["Our DFT code, r²SCAN single point, 2 runs (10 atoms): 10 s (150 k-points) and 14 s (4×4×4 k-mesh) on 4 vCPUs.", "Our DFT code, r²SCAN single point with band energies (10 atoms, 81 k-points, bands at 66 k-points): 8 s on 16 vCPUs (AMD EPYC).", "Our DFT code, r²SCAN single point with band energies, 4 runs (10 atoms): from 11 s (4×4×4 k-mesh, bands at 4 k-points) to 22 s (81 k-points, bands at 35 k-points) on 4 vCPUs, summing to 62 s.", "Our DFT code, HSE06 single point with band energies (10 atoms, 4×4×4 k-mesh, bands at 4 k-points): 1.7 min on 16 vCPUs (AMD EPYC).", "Our DFT code, r²SCAN DFPT Γ-point phonons, permittivity and Born charges with their ground state (10 atoms, 81 k-points, further k-points of its own for the field's response): 59 s on 16 vCPUs (AMD EPYC).", "pydefect, finite-size charge corrections, 27 runs: 2 to 3 s each on 4 vCPUs (AMD EPYC), summing to 61 s.", "Its runs, timed or not, include those on the perfect crystal, and any on an element, but not those behind its hull of competing phases."]}}